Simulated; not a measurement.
{"formula": "CsNi(CN)2Br", "space_group": "I4/mmm", "property": "Bader charges", "method": {"name": "r²SCAN, with Bader's analysis of the density", "program": "our DFT code", "known_error": "In our tests on over 100 crystals, our DFT code's and VASP's mean charges of an element differed by 0.01 e in the median, and by about 0.3 e at most, in perchlorates, where our DFT code's match a calculation with all the electrons."}, "notes": ["Sites are numbered by element in the order of the structure's list, and are given only where an element's atoms differ by 0.05 e or more.", "A Bader charge is not an oxidation state: in a salt it's usually smaller, and in an alloy it also counts how the atoms share the space.", "Our own script averages the atoms' charges, and gives any maximum of the density on a bond between two like atoms of a non-metal or metalloid to those atoms.", "The remaining notes are on the crystal's structure and ground state.", "r²SCAN can choose the wrong magnetic order, or give one to a crystal that really has none."], "caution": "The crystal's structure or ground state is in some doubt; see the notes after the results.", "structure": {"cell": {"a": 7.124, "c": 11.552}, "sites": [["Cs", "4d", 0, 0.5, 0.25], ["Ni", "2a", 0, 0, 0], ["Ni", "2b", 0, 0, 0.5], ["C", "8h", 0.1827, 0.1827, 0], ["N", "8h", 0.2981, 0.2981, 0], ["Br", "4e", 0, 0, 0.2734]], "relaxed_in": "r²SCAN", "starting_structure": "a calculated one from the Open Quantum Materials Database"}, "values": {"mean_charges_e": {"Cs": 0.88, "Ni": 1.04, "C": 0.85, "N": -1.46, "Br": -0.68}, "charges_of_unlike_sites_e": {"Ni1": 0.81, "Ni2": 1.26}, "mean_basin_volumes_Å3": {"Cs": 38.6, "Ni": 10.1, "C": 11.2, "N": 19.3, "Br": 36.1}}, "ground_state": {"method": "r²SCAN", "program": "our DFT code", "energy_above_hull_meV_per_atom": 161, "magnetic_order": "antiferromagnetic"}, "notes_on_the_results": {"notes": ["The remaining notes are on the crystal's structure and ground state.", "Without a U, the gap in r²SCAN of a compound with moments on an open d shell can be several times too narrow."]}, "run_times": {"this_property": ["Our DFT code, r²SCAN single point with Bader charges (28 atoms, 64 k-points, spin-polarised): 41 s on 16 vCPUs (AMD EPYC)."]}}